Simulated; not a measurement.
{"formula": "Ba3ZnON2", "space_group": "P4/mmm", "property": "elastic stiffness", "method": {"name": "r²SCAN, from the stresses under strains of about 1% with the atoms relaxed, at 0 K", "program": "dft", "known_error": "In our tests of r²SCAN on semiconductors and insulators without moments, the bulk modulus was typically 6% from the measured one (167 crystals), and the shear modulus 4%, mostly too high (57)."}, "notes": ["The constants are the independent ones, in Voigt's notation, with x along a and y in the plane of a and b.", "The first three moduli are a polycrystal's, as Hill's means of Reuss's and Voigt's bounds, and they give the sound speeds and the Debye temperature. The hydrostatic bulk modulus is a single crystal's, in the limit of zero pressure. The minimum conductivity is Cahill's estimate of what vibrations alone would carry in the same solid fully disordered, at high temperature, and isn't the crystal's.", "An elastically stable crystal can still have unstable vibrations."], "structure": {"cell": {"a": 4.107, "c": 9.167}, "sites": [["Ba", "1a", 0, 0, 0], ["Ba", "2h", 0.5, 0.5, 0.2818], ["Zn", "1b", 0, 0, 0.5], ["O", "1c", 0.5, 0.5, 0], ["N", "2g", 0, 0, 0.3011]], "relaxed_in": "r²SCAN", "starting_structure": "a calculated one from the Materials Project"}, "values": {"bulk_modulus_GPa": 64.0, "shear_modulus_GPa": 29.6, "young_modulus_GPa": 77.0, "poisson_ratio": 0.3, "elastically_stable": true, "elastic_constants_GPa": {"C11": 98.6, "C12": 35.5, "C13": 41.7, "C33": 155, "C44": 20.5, "C66": 37.7}, "density_g_per_cm3": 5.6, "hydrostatic_bulk_modulus_GPa": 62.5, "bulk_modulus_bounds_GPa": [62.5, 65.5], "shear_modulus_bounds_GPa": [28.0, 31.3], "universal_anisotropy_index": 0.63, "bulk_over_shear_modulus": 2.16, "young_moduli_along_x_y_z_GPa": [80.6, 80.6, 129], "linear_compressibilities_along_x_y_z_per_TPa": [6.54, 6.54, 2.94], "longitudinal_sound_speed_km_per_s": 4.3, "transverse_sound_speed_km_per_s": 2.3, "mean_sound_speed_km_per_s": 2.57, "debye_temperature_K": 273, "minimum_lattice_thermal_conductivity_W_per_m_K": 0.63}, "ground_state": {"method": "r²SCAN", "program": "dft", "energy_above_hull_meV_per_atom": 9, "magnetic_order": "none"}, "notes_on_the_results": {"notes": ["The remaining notes are on the crystal's structure and ground state.", "At its size, the gap in r²SCAN is typically 20 to 40% too narrow, by our tests, and can be under half the real one."]}, "run_times": {"this_property": ["r²SCAN relaxation in a fixed cell for the elastic constants, 4 runs (7 atoms, 384 k-points, 4 steps): 12 to 13 s each on 16 vCPUs (AMD EPYC), summing to 51 s."]}}